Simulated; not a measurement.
{"formula": "AgAl3As2Te2", "space_group": "P-4m2", "property": "electronic permittivity and Born charges", "method": {"name": "HSE06 perturbation theory, with the ions held, on the structure from r²SCAN+rVV10", "program": "dft", "known_error": "In our tests of HSE06 on 19 crystals without moments, the electronic permittivity was typically 2% from the measured one, and at worst 35% too low."}, "notes": ["Those differ slightly, which adds to the error of any difference between the runs, and can by itself fail a check.", "The indices and the reflectance, at normal incidence, hold well below the gap and above the vibrations, and the polarisability is by Clausius and Mossotti's relation. A single permittivity is a mean over directions, and the single index and the reflectance follow from the mean electronic permittivity. The principal indices are listed lowest first, and the birefringence is their spread.", "Tensors have x along a and y in the plane of a and b, and a Born tensor is that of the atom at its site's listed position, with a row for each direction of the field. An element's sites are numbered in the structure's order.", "The structure's stability wasn't tested in HSE06.", "The values leave out spin–orbit coupling.", "The remaining notes are on the crystal's structure and ground state.", "r²SCAN+rVV10 puts Cu's and Ag's filled d levels too high, so such a compound's gap is typically 0.6 to 1.1 eV too narrow, and can close."], "caution": "Some of these results are doubtful; see the notes after them.", "values": {"electronic_permittivity": 7.74, "refractive_index": 2.78, "principal_refractive_indices": [2.765, 2.765, 2.818], "birefringence": 0.054, "reflectance_below_the_gap": 0.222, "electronic_polarisability_Å3_per_formula_unit": 34.7, "electronic_permittivity_tensor": [[7.64, 0, 0], [0, 7.64, 0], [0, 0, 7.94]], "born_charges_e": [{"site": "Ag", "mean": 1.09, "tensor": [[0.93, 0, 0], [0, 0.93, 0], [0, 0, 1.42]]}, {"site": "Al1", "mean": 2.12, "tensor": [[2.23, 0, 0], [0, 2.23, 0], [0, 0, 1.91]]}, {"site": "Al2", "mean": 2.26, "tensor": [[2.33, 0, 0], [0, 2.4, 0], [0, 0, 2.07]]}, {"site": "As", "mean": -2.16, "tensor": [[-2.37, 0, 0], [0, -2.2, 0], [0, 0, -1.9]]}, {"site": "Te", "mean": -1.72, "tensor": [[-2.14, 0, 0], [0, -1.18, 0], [0, 0, -1.84]]}]}, "structure": {"cell": {"a": 4.123, "c": 12.369}, "sites": [["Ag", "1a", 0, 0, 0], ["Al", "1d", 0, 0, 0.5], ["Al", "2f", 0.5, 0.5, 0.2775], ["As", "2g", 0, 0.5, 0.3886], ["Te", "2g", 0, 0.5, 0.8522]], "relaxed_in": "r²SCAN+rVV10", "starting_structure": "a calculated one, made by putting other elements into a structure from the Materials Project or the Crystallography Open Database and relaxing it with the learned potential PET-OMat"}, "ground_state": {"method": "r²SCAN+rVV10", "program": "dft", "energy_above_hull_meV_per_atom": 32, "magnetic_order": "none"}, "notes_on_the_results": {"notes": ["The field's k-mesh was a little too coarse. So HSE06's response is corrected by two thirds of the change that r²SCAN shows from that mesh to a converged one, since HSE06's electronic permittivity changed by about that share in our tests. Uncorrected, the mean electronic permittivity is 7.68.", "Where the gap without exact exchange is narrow or closed, as it is here, HSE06's electronic permittivity can be far off."]}, "run_times": {"this_property": ["HSE06 single point (8 atoms, 36 k-points): 14 s on 16 vCPUs (AMD EPYC).", "HSE06 DFPT permittivity and Born charges with their ground state (8 atoms, 36 k-points): 4.1 min on 16 vCPUs (AMD EPYC).", "HSE06 DFPT permittivity and Born charges with their ground state (8 atoms, 144 k-points): 12 min on 32 vCPUs (AMD EPYC).", "r²SCAN DFPT permittivity and Born charges with their ground state (8 atoms, 36 k-points): 78 s on 4 vCPUs (AMD EPYC).", "r²SCAN DFPT permittivity and Born charges with their ground state (8 atoms, 144 k-points): 73 s on 16 vCPUs (AMD EPYC).", "r²SCAN DFPT permittivity and Born charges with their ground state (8 atoms, 128 k-points, 432-point k-mesh for the density and further k-points of its own for the field's response): 34 s on 16 vCPUs (AMD EPYC).", "Together these used 8.2 vCPU-hours."]}}